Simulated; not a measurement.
{"formula": "URhGeO", "space_group": "P4/nmm", "property": "band gap", "method": {"name": "HSE06, without phonons or spin–orbit coupling", "program": "dft", "known_error": "In our tests HSE06 left no gap in two magnets that are measured to have one of about 1 eV or more."}, "notes": ["The calculation keeps the crystal's symmetry, so it could miss a gap that needs orbitals or charges to order, or atoms to pair.", "The remaining notes are on the crystal's structure and ground state.", "A partly filled 5f shell has several states in r²SCAN, and a calculation can end in one that is up to 0.1 eV per atom above the lowest, with another gap and another ranking of the magnetic orders. In our tests, r²SCAN's volumes for metals with moments on uranium ran from 4% too small to 7% too large.", "DFT can miss strong correlation in the 5f bands of uranium, so the real states at the Fermi level may be quite different.", "r²SCAN can give a metal moments that are too large, or that the real one lacks, and can choose the wrong order."], "caution": "Some of these results are doubtful; see the notes after them.", "structure": {"origin_choice": 2, "cell": {"a": 4.038, "c": 8.182}, "sites": [["U", "2c", 0.25, 0.25, 0.3538], ["Rh", "2a", 0.75, 0.25, 0], ["Ge", "2c", 0.25, 0.25, 0.8363], ["O", "2b", 0.75, 0.25, 0.5]], "relaxed_in": "r²SCAN", "starting_structure": "a calculated one from the Alexandria database"}, "values": {"band_gap_eV": 0.0}, "ground_state": {"method": "r²SCAN", "program": "dft", "energy_above_hull_meV_per_atom": 22, "band_gap_eV": 0.0, "band_gap_with_spin_orbit_eV": 0.0, "magnetic_order": "ferromagnetic", "kind_of_order_is_decided_in_this_method": false}, "notes_on_the_results": {"notes": ["Neither spin has a gap at the Fermi level in HSE06.", "HSE06's state is the lower of two that were found with the d or f orbitals filled differently, by 6 meV per atom.", "The remaining notes are on the crystal's structure and ground state.", "The ground state's moments on uranium are the spins alone, without the orbital moments that spin–orbit coupling brings. The real moments on uranium, and their order, may be quite different, and in many such metals they vanish.", "The magnetic order is undecided, since the lowest states are too close to rank with confidence.", "A distortion to a lower symmetry strains the crystal by up to 0.4%, which is averaged out in the structure that is given."]}, "run_times": {"this_property": ["HSE06 single point with band energies, 4 runs (8 atoms, 128 k-points, bands at 6 k-points, spin-polarised): 4.7 to 30 min each on 16 vCPUs (Intel Xeon), summing to 53 min.", "PBEsol+U single point, 3 runs (8 atoms, 16 k-points, spin-polarised): 4 to 13 s each on 4 vCPUs, summing to 28 s.", "PBEsol+U search for the lowest filling of the orbitals (8 atoms, 16 k-points, spin-polarised, light settings): 1.9 min on 4 vCPUs (Intel Xeon).", "Together these used 14 vCPU-hours."]}}